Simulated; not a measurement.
{"formula": "Cs2PrSmS4", "space_group": "P2/m", "property": "relaxed structure and formation energy", "method": {"name": "r²SCAN+rVV10", "program": "our DFT code"}, "notes": ["A learned potential took the relaxation's first steps, and DFT finished it. No distortion of lower symmetry was looked for, except any that an order of spins or orbitals brings, so the crystal may be unstable against one.", "The hull is built from a list of measured and predicted phases of these elements, in the same method. Most of those were relaxed by a learned potential and then loosely by DFT, which in a few left the potential's cell as it was.", "A label such as Cs1 counts that element's sites, in the structure's order.", "The formation energy is relative to bcc Cs, double hcp Pr, rhombohedral Sm and orthorhombic S₈.", "Our list of phases has no other structure of this formula, so none was compared.", "Pr and Sm are calculated as trivalent, with their 4f electrons held in the core, so those moments and levels are left out. Their PAW files are pslibrary's, regenerated with an added f projector that was set by agreement with VASP.", "Holding 4f in the core leaves false steps in formation energy from one lanthanide to the next. The energy above the hull mostly cancels these steps. A frozen 4f shell overstates the lanthanides' contraction. In our r²SCAN tests against measured cells, insulators' volumes were typically 2% too large with Pr or Nd and 1 to 2% too small with Dy to Tm, against 0.5% too large with Y, La or Lu. Sm's empty 4f level may really lie below the conduction band, and narrow the gap.", "The gap in r²SCAN+rVV10 is usually too narrow, unless a real 4f level lies inside it."], "values": {"formation_energy_eV_per_atom": -2.135, "energy_above_hull_meV_per_atom": 5, "band_gap_eV": 2.39, "gap_is_direct": true, "least_direct_gap_eV": 2.39, "density_g_per_cm3": 4.64, "volume_Å3_per_atom": 30.68, "magnetic_order_without_4f_moments": "none", "dimensions_of_bonding": 3, "is_polar": false, "nearest_neighbours_Å": {"Sm–S": 2.83, "Pr–S": 2.88, "Cs–S": 3.47}, "neighbours": {"Cs1": "6 S at 3.51 Å", "Cs2": "6 S at 3.47 Å", "Pr": "6 S at 2.88 Å [PrS₆ octahedron, angles 85 to 95°]", "Sm": "6 S (2 at 2.83 and 4 at 2.84 Å) [SmS₆ octahedron, angles 85 to 95°]", "S1": "1 Sm at 2.83 Å, 2 Pr at 2.88 Å and 3 Cs (2 at 3.47 and 1 at 3.51 Å)", "S2": "2 Sm at 2.84 Å, 1 Pr at 2.88 Å and 3 Cs (1 at 3.47 and 2 at 3.51 Å)"}, "lowest_mixture_of_other_formulas": [{"formula": "CsPrS2", "space_group": "P6_3/mmc", "share_of_atoms": 0.5, "formation_energy_eV_per_atom": -2.123, "structure_is_from": "the Materials Project"}, {"formula": "CsSmS2", "space_group": "P6_3/mmc", "share_of_atoms": 0.5, "formation_energy_eV_per_atom": -2.157, "structure_is_by_analogy": true}], "energy_above_that_mixture_meV_per_atom": 5}, "structure": {"cell": {"a": 7.265, "b": 4.194, "c": 8.412, "beta": 106.72}, "sites": [["Cs", "1a", 0, 0, 0], ["Cs", "1e", 0.5, 0.5, 0], ["Pr", "1f", 0, 0.5, 0.5], ["Sm", "1g", 0.5, 0, 0.5], ["S", "2m", 0.2347, 0, 0.6891], ["S", "2n", 0.2758, 0.5, 0.3128]], "relaxed_in": "r²SCAN+rVV10", "before_relaxation": {"source": "a calculated one from the Alexandria database", "space_group": "P2/m", "cell": {"a": 7.347, "b": 4.241, "c": 8.462, "beta": 106.8}, "sites": [["Cs", "1a", 0, 0, 0], ["Cs", "1e", 0.5, 0.5, 0], ["Pr", "1f", 0, 0.5, 0.5], ["Sm", "1g", 0.5, 0, 0.5], ["S", "2m", 0.2333, 0, 0.687], ["S", "2n", 0.2759, 0.5, 0.3146]]}}, "notes_on_the_results": {"notes": ["Through its 6 S, Pr shares edges with 2 Pr and 4 Sm. Through its 6 S, Sm shares edges with 4 Pr and 2 Sm. That count leaves out Cs.", "No moments survive from a start with parallel spins.", "The band gap is direct, at Γ."], "on_the_method": {"known_error": "On compounds with a large volume per atom in our tests, it missed measured formation enthalpies by 0.06 eV per atom and volumes by 1.7% on average. Its competing phases and elements may have used any of our builds. Put on one zero, their energies agreed within 0.13 meV per atom in nine of ten, but about one magnetic run in fifty ended in another state."}}, "run_times": {"relaxation_and_ground_state": ["The learned potential PET-OMat, first guess at the structure, which DFT may not use (8 atoms): 10 s on 4 vCPUs (AMD EPYC).", "Our DFT code, r²SCAN+rVV10 single point, 2 runs (8 atoms): 15 s (36 k-points, spin-polarised) and 19 s (160 k-points) on 4 vCPUs (Intel Xeon).", "Our DFT code, r²SCAN+rVV10 relaxation (8 atoms, 36 k-points, 4 steps): 14 s on 4 vCPUs (Intel Xeon).", "Our DFT code, r²SCAN+rVV10 single point with band energies (8 atoms, 36 k-points, bands at 100 k-points): 12 s on 16 vCPUs (Intel Xeon).", "Our DFT code, r²SCAN+rVV10 single point with band energies (8 atoms, 36 k-points, bands at 20 k-points): 11 s on 4 vCPUs (Intel Xeon).", "Together these used 7.8 vCPU-minutes."]}}